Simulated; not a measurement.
{"formula": "BaSr6Mg", "space_group": "Amm2", "property": "relaxed structure and formation energy", "method": {"name": "r²SCAN", "program": "dft", "known_error": "On alloys and other crystals with few anions or none in our tests, it missed measured formation enthalpies by 0.05 eV per atom and volumes by 1.5% on average. Its competing phases and elements may have used any of our builds. Put on one zero, their energies agreed within 0.13 meV per atom in nine of ten, but about one magnetic run in fifty ended in another state."}, "notes": ["A learned potential took the relaxation's first steps, and DFT finished it. No distortion of lower symmetry was looked for, except any that an order of spins or orbitals brings, so the crystal may be unstable against one.", "The hull is built from a list of measured and predicted phases of these elements, in the same method. Most of those were relaxed by a learned potential and then loosely by DFT, which in a few left the potential's cell as it was.", "The states at the Fermi level are averaged over about 0.1 eV.", "A label such as Sr1 counts that element's sites, in the structure's order.", "The formation energy is relative to bcc Ba, fcc Sr (ferromagnetic in r²SCAN, unlike the real metal; the moments lower that metal by about 8 meV per Sr atom) and hcp Mg.", "Our list of phases has no other structure of this formula, so none was compared."], "caution": "Some of these results are doubtful; see the notes after them.", "structure": {"cell": {"a": 4.497, "b": 13.54, "c": 13.807}, "sites": [["Ba", "2a", 0, 0, 0], ["Sr", "2a", 0, 0, 0.4554], ["Sr", "2b", 0.5, 0, 0.7222], ["Sr", "4d", 0, 0.2235, 0.2044], ["Sr", "4e", 0.5, 0.2455, 0.45], ["Mg", "2b", 0.5, 0, 0.2442]], "relaxed_in": "r²SCAN", "before_relaxation": {"source": "a calculated one from the Alexandria database", "space_group": "Amm2", "cell": {"a": 4.667, "b": 13.285, "c": 13.267}, "sites": [["Ba", "2a", 0, 0, 0], ["Sr", "2a", 0, 0, 0.4505], ["Sr", "2b", 0.5, 0, 0.72], ["Sr", "4d", 0, 0.2243, 0.2248], ["Sr", "4e", 0.5, 0.2443, 0.474], ["Mg", "2b", 0.5, 0, 0.2329]]}}, "values": {"formation_energy_eV_per_atom": 0.007, "energy_above_hull_meV_per_atom": 34, "cohesive_energy_eV_per_atom": 1.81, "band_gap_eV": 0.0, "states_at_fermi_level_per_eV_per_atom": 0.74, "unenhanced_sommerfeld_coefficient_mJ_per_K2_per_mol_of_atoms": 1.73, "density_g_per_cm3": 2.72, "volume_Å3_per_atom": 52.54, "magnetic_order": "ferrimagnetic", "kind_of_order_is_decided_in_this_method": true, "net_moment_μB_per_formula_unit": 0.15, "dimensions_of_bonding": 3, "is_polar": true, "nearest_neighbours_Å": {"Sr–Mg": 3.68, "Sr–Sr": 4.01, "Ba–Mg": 4.05}, "neighbours": {"Ba": "2 Mg at 4.05 Å, 8 Sr (2 at 4.14, 4 at 4.17 and 2 at 4.45 Å) and 2 Ba at 4.50 Å [anticuboctahedron]", "Sr1": "2 Mg at 3.68 Å and 10 Sr at 4.01 to 4.60 Å", "Sr2": "10 Sr at 4.32 to 4.67 Å and 2 Ba at 4.45 Å", "Sr3": "2 Mg at 3.81 Å, 9 Sr at 4.08 to 4.60 Å and 1 Ba at 4.14 Å", "Sr4": "9 Sr at 4.01 to 4.67 Å, 2 Ba at 4.17 Å and 1 Mg at 4.37 Å", "Mg": "6 Sr (2 at 3.68 and 4 at 3.81 Å) and 2 Ba at 4.05 Å"}, "lowest_mixture_of_other_formulas": [{"formula": "BaSr17", "space_group": "C2/m", "share_of_atoms": 0.714, "formation_energy_eV_per_atom": -0.006, "structure_is_by_analogy": true}, {"formula": "SrMg2", "space_group": "P6_3/mmc", "share_of_atoms": 0.188, "formation_energy_eV_per_atom": -0.111, "structure_is_from": "the Materials Project"}, {"formula": "Ba13Sr2", "space_group": "P-1", "share_of_atoms": 0.099, "formation_energy_eV_per_atom": -0.022, "structure_is_from": "Alexandria"}], "energy_above_that_mixture_meV_per_atom": 34}, "notes_on_the_results": {"notes": ["DFT often gives a metal weak moments that the real one lacks, so this one's may not be real."]}, "run_times": {"relaxation_and_ground_state": ["The learned potential PET-MAD, first guess at the structure, which DFT may not use (8 atoms): 14 s on 4 vCPUs (AMD EPYC).", "r²SCAN single point, 4 runs (8 atoms): from 11 s (72 k-points, light settings) to 1.8 min (24 k-points, spin-polarised) on 4 vCPUs (AMD EPYC), summing to 4.5 min.", "r²SCAN relaxation, 4 runs (8 atoms): from 23 s (90 k-points, 7 steps) to 2.0 min (216 k-points, spin-polarised, 5 steps) on 16 vCPUs (AMD EPYC), summing to 4.2 min.", "r²SCAN single point with band energies, 2 runs (8 atoms, 216 k-points, bands at 97 k-points, spin-polarised): 2.0 to 3.4 min each on 16 vCPUs (AMD EPYC).", "Together these used 2.9 vCPU-hours."]}}